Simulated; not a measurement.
{"formula": "Mg2CoNiGe2", "space_group": "Ibam", "property": "relaxed structure and formation energy", "method": {"name": "r²SCAN", "program": "dft", "known_error": "On magnetic metals in our tests, it missed measured formation enthalpies by 0.08 eV per atom and volumes by 2% on average. Its competing phases and elements may have used any of our builds. Put on one zero, their energies agreed within 0.13 meV per atom in nine of ten, but about one magnetic run in fifty ended in another state."}, "notes": ["A learned potential took the relaxation's first steps, and DFT finished it. No distortion of lower symmetry was looked for, except any that an order of spins or orbitals brings, so the crystal may be unstable against one.", "The hull is built from a list of measured and predicted phases of these elements, in the same method. Most of those were relaxed by a learned potential and then loosely by DFT, which in a few left the potential's cell as it was.", "In our tests the cohesive energies of 22 transition metals missed by 0.4 eV per atom on average, and a compound carries its elements' errors in proportion.", "The states at the Fermi level are averaged over about 0.1 eV.", "Our list of phases has no other structure of this formula, so none was compared.", "r²SCAN puts the magnetic metals Cr, Fe and Co too low in energy beside many of their compounds, so one that has been made can seem unstable, most of all where that element is among its competing phases. In our tests, the formation energies of CoSb, Co₂P, Zr₂Co, HfCo₂, FeGe, FeSi and Cr₃Si lay about 0.1 to 0.2 eV per atom above measured ones, but those of Pt's alloys with Cr or Fe (CrPt₃, FePt, FePt₃ and Fe₃Pt) lay about as far below.", "r²SCAN can give a metal moments that are too large, or that the real one lacks, and can choose the wrong order."], "structure": {"cell": {"a": 5.542, "b": 12.211, "c": 5.501}, "sites": [["Mg", "8j", 0.247, 0.3412, 0], ["Co", "4a", 0, 0, 0.25], ["Ni", "4b", 0.5, 0, 0.25], ["Ge", "8j", 0.246, 0.114, 0]], "relaxed_in": "r²SCAN", "before_relaxation": {"source": "a calculated one from the Alexandria database", "space_group": "Ibam", "cell": {"a": 5.535, "b": 12.331, "c": 5.558}, "sites": [["Mg", "8j", 0.2464, 0.3399, 0], ["Co", "4a", 0, 0, 0.25], ["Ni", "4b", 0.5, 0, 0.25], ["Ge", "8j", 0.2438, 0.1142, 0]]}}, "values": {"formation_energy_eV_per_atom": -0.281, "energy_above_hull_meV_per_atom": 7, "cohesive_energy_eV_per_atom": 3.71, "band_gap_eV": 0.0, "states_at_fermi_level_per_eV_per_atom": 0.44, "unenhanced_sommerfeld_coefficient_mJ_per_K2_per_mol_of_atoms": 1.04, "density_g_per_cm3": 5.56, "volume_Å3_per_atom": 15.51, "magnetic_order": "antiferromagnetic", "kind_of_order_is_decided_in_this_method": true, "net_moment_μB_per_formula_unit": 0.0, "dimensions_of_bonding": 3, "is_polar": false, "nearest_neighbours_Å": {"Co–Ge": 2.38, "Ni–Ge": 2.41, "Mg–Ni": 2.74}, "neighbours": {"Mg": "2 Ni at 2.74 Å, 2 Co at 2.76 Å and 5 Ge at 2.77 to 2.83 Å [1 more Ge at 3.33 Å]", "Co": "4 Ge at 2.38 Å, 2 Co at 2.75 Å, 4 Mg at 2.76 Å and 2 Ni at 2.77 Å", "Ni": "4 Ge at 2.41 Å, 4 Mg at 2.74 Å, 2 Ni at 2.75 Å and 2 Co at 2.77 Å", "Ge": "2 Co at 2.38 Å, 2 Ni at 2.41 Å and 5 Mg at 2.77 to 2.83 Å [1 more Mg at 3.33 Å]"}, "shortest_distances_of_other_pairs_Å": {"Mg–Mg": 3.54, "Ge–Ge": 3.87}, "lowest_mixture_of_other_formulas": [{"formula": "MgCoGe", "space_group": "P4/nmm", "share_of_atoms": 0.5, "formation_energy_eV_per_atom": -0.212, "structure_is_from": "the Materials Project"}, {"formula": "MgNiGe", "space_group": "Pnma", "share_of_atoms": 0.5, "formation_energy_eV_per_atom": -0.363, "structure_is_from": "the Materials Project"}], "energy_above_that_mixture_meV_per_atom": 7}, "notes_on_the_results": {"notes": ["The formation energy is relative to hcp Mg, ferromagnetic fcc Co (lower in r²SCAN than its usual form), ferromagnetic fcc Ni and diamond Ge."]}, "run_times": {"relaxation_and_ground_state": ["The learned potential PET-OMat, first guess at the structure, which DFT may not use (12 atoms): 10 s on 4 vCPUs (AMD EPYC).", "r²SCAN single point, 4 runs (12 atoms): from 14 s (200 k-points, light settings) to 38 s (200 k-points, spin-polarised, light settings) on 4 vCPUs (AMD EPYC), summing to 92 s.", "r²SCAN single point, 11 runs (spin-polarised): from 10 s (12 atoms, 240 k-points, light settings) to 65 s (24 atoms, 128 k-points, light settings) on 16 vCPUs, summing to 4.7 min.", "r²SCAN relaxation, 3 runs (12 atoms, spin-polarised): from 17 s (200 k-points, 5 steps) to 42 s (480 k-points, 4 steps) on 16 vCPUs (AMD EPYC), summing to 81 s.", "r²SCAN single point with band energies (12 atoms, 480 k-points, bands at 195 k-points, spin-polarised): 62 s on 16 vCPUs (AMD EPYC).", "Together these used 2.0 vCPU-hours."]}}